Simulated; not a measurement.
{"title": "Ga(C₂H₅)₃(g) → Ga(C₂H₅)₂* + C₂H₅*, at two bonded surface atoms (bare Ga and bare As) on GaAs(111)A-2×2", "sort": "dissociative adsorption", "process": "epitaxy on GaAs from the vapour, or its doping, pretreatment or contamination", "equation": "Ga(C₂H₅)₃(g) → Ga(C₂H₅)₂* + C₂H₅*", "surface": "GaAs(111)A-2×2: one Ga vacancy in each 2×2 unit. It is clean. The site is two bonded surface atoms (Ga and As), which are bare. In the equation, * marks a group on the surface.", "molecules": ["triethylgallium"], "series": [{"series": "dissociative adsorption, as the face changes (reaction: Ga(C₂H₅)₃(g) → Ga(C₂H₅)₂* + C₂H₅*; crystal: GaAs; cover of the other sites: none)", "what_changes": "the face", "here": "(111)A-2×2, at two bonded surface atoms (bare Ga and bare As)"}, {"series": "dissociative adsorption, as the reaction changes (crystal: GaAs; face: (111)A-2×2; cover of the other sites: none; at two bonded surface atoms (bare Ga and bare As))", "what_changes": "the reaction", "here": "Ga(C₂H₅)₃(g) → Ga(C₂H₅)₂* + C₂H₅*"}, {"series": "dissociative adsorption, as the crystal changes (reaction: Ga(C₂H₅)₃(g) → Ga(C₂H₅)₂* + C₂H₅*; face: (111)A-2×2; cover of the other sites: none; site: two bonded surface atoms)", "what_changes": "the crystal", "here": "GaAs, at two bonded surface atoms (bare Ga and bare As)"}], "method": {"slab": "The slab has 8 atomic layers, and was built at the bulk's r²SCAN+rVV10 lattice constants. Its lowest two layers are held, as is the underside's ending of H on three dangling bonds in four. The top's reconstruction and cover were chosen, and weren't tested against others. For this record DFT relaxed all but the 33 held atoms of the slab's 102 (Ga₄₅As₄₈H₉), in a periodic cell of 13.83 by 13.83 Å at 60° (1.66 nm²) that is 30 Å high.", "dft": "Plane-wave PAW DFT in our DFT code, with a cutoff of 510 eV (around which the plane waves fade out), a 2×2 mesh of k-points shifted from Γ by 0.5 and 0.5 of a step, Gaussian smearing of 0.02 eV and a dipole correction. Each gas is one molecule in a box, at the same cutoff. Structures were converged on r²SCAN+rVV10's own forces, to 0.03 eV/Å unless a doubt says otherwise, by our optimiser, in which a learned potential only chooses the next point. Each energy is then a single point with a search for lower electronic states, magnetic ones included. The values in HSE06-D3(BJ), rev-vdW-DF2, RPBE and ωB97M-V are such single points on r²SCAN+rVV10's structures, and not those methods' own minima or saddles. RPBE has no dispersion term, so can put a state that dispersion binds, as it does a large adsorbed molecule, far too high.", "search": "Paths were searched with the potential PET-MAD (PET-MAD-S 1.6, learned from r²SCAN without spin), with D3(BJ) added. From 2 choices of reacting atoms it relaxed 112 poses with the bonds half made, tried to climb from 16 of them to saddles, and drove the bonds from 10 other starts, and found 21 paths, repeats included. The choices were of these sorts: Ga(C₂H₅)₂ goes to the Ga atom and C₂H₅ to the As atom; Ga(C₂H₅)₂ goes to the As atom and C₂H₅ to the Ga atom. 3 of the lowest paths were then tried in DFT. The record gives one that runs downhill from the gas if there is one, and otherwise the lowest, preferring those without side reactions. Each saddle has a negative curvature in DFT, and was followed down on both sides. A lower path, or another reaction altogether, may exist. Any barrier between the gas and the path's start wasn't searched for in DFT.", "zero_point_terms": "They are harmonic, from the vibrations of 20 atoms at and around the reacting bonds, with all the others held. Each is for r²SCAN+rVV10's own states, and needn't suit a method whose value is between others. None is given for a value whose free molecule isn't wholly among those atoms.", "warnings": "The optimiser's points go through the program's interface for dynamics, which can warn of a trajectory's energy whenever the search jumps to an unrelated structure. A real change of electronic state at a given structure shows against its single point, and is then listed as a doubt."}, "known_errors": ["This sort of step missed our check against measurements. Against 3 measured activation energies of hydrides' and HCl's sticking on Si(001) and Ge(001), with zero-point terms added and the lowest of our mechanisms for each, r²SCAN+rVV10 was off by 0.33 eV on average (98% of their mean size), and too low in each. On the same structures the error was 0.26 eV (77%) in HSE06-D3(BJ), 0.21 eV (62%) in rev-vdW-DF2, 0.19 eV (57%) in RPBE. An apparent activation energy of sticking is only a rough measure of the saddle's energy from the gas.", "In 94 random steps of this kind, a second search with two to four times the tries found a path more than 0.1 eV lower, or one with no barrier, in 6, where barriers averaged 1.0 eV. Six slower ones hadn't ended, and neither search can find a mechanism that wasn't among its routes.", "On our structures, mostly of non-metals, VASP's single points repeated 133 of r²SCAN+rVV10's barriers to 0.008 eV on average (1% of their mean size), and 159 reaction energies to 0.012 eV (1%). A finer k-mesh moved such values by under 0.01 eV on average (under 1%), and by 0.17 eV at most.", "Energies are electronic ones, extrapolated to no smearing, with no zero-point, thermal or entropy terms and no spin–orbit coupling. They hold for this slab and coverage, and the slab's size wasn't varied for this case."], "reacting_bonds": {"site_and_mechanism": "Ga(C₂H₅)₂ goes to the As atom and C₂H₅ to the Ga atom", "bonds_to_form": ["Ga103–As13", "C104–Ga4"], "bonds_to_break": ["Ga103–C104"]}, "outcome": "One saddle was found on the path.", "values": [{"quantity": "barrier", "definition": "The energy of the saddle less that of the adsorbed complex. The path itself starts 0.05 eV above the latter, and no barrier between those two was calculated.", "eV": {"r²SCAN+rVV10": 0.09, "HSE06-D3(BJ)": 0.1, "rev-vdW-DF2": 0.16, "RPBE": 0.3, "ωB97M-V": 0.18}, "agreement": "The slab's 4 methods with dispersion span 0.09 eV.", "zero_point_term_to_add_eV": {"r²SCAN+rVV10": 0.01}}, {"quantity": "saddle's energy from the gas", "definition": "The energy of the saddle less that of the reactants apart. It's negative where the saddle lies below the gas's level.", "eV": {"r²SCAN+rVV10": -0.81, "HSE06-D3(BJ)": -0.99, "rev-vdW-DF2": -0.59, "RPBE": 0.74, "ωB97M-V": -0.81}, "agreement": "The slab's 4 methods with dispersion agree on the sign, and span 0.40 eV, or 49% of r²SCAN+rVV10's value. RPBE, without dispersion, has the opposite sign to r²SCAN+rVV10."}, {"quantity": "reverse barrier", "definition": "The energy of the saddle less that of the path's end.", "eV": {"r²SCAN+rVV10": 0.77, "HSE06-D3(BJ)": 0.82, "rev-vdW-DF2": 0.61, "RPBE": 0.66, "ωB97M-V": 0.74}, "agreement": "The slab's 4 methods with dispersion span 0.21 eV, or 27% of r²SCAN+rVV10's value.", "zero_point_term_to_add_eV": {"r²SCAN+rVV10": -0.03}}, {"quantity": "largest rise", "definition": "Each method's own largest rise from one state to a later one, between the reactants and the products, among the states that it calculated. In r²SCAN+rVV10 it's from the adsorbed complex to the saddle.", "eV": {"r²SCAN+rVV10": 0.09, "HSE06-D3(BJ)": 0.1, "rev-vdW-DF2": 0.16, "RPBE": 0.74, "ωB97M-V": 0.18}, "agreement": "The slab's 4 methods with dispersion span 0.09 eV.", "zero_point_term_to_add_eV": {"r²SCAN+rVV10": 0.01}}, {"quantity": "adsorption energy", "definition": "The energy of the adsorbed complex less that of the reactants apart. It's negative where the gas binds, before it reacts. Only places near the reacting sites were searched.", "eV": {"r²SCAN+rVV10": -0.89, "HSE06-D3(BJ)": -1.09, "rev-vdW-DF2": -0.76, "RPBE": 0.44, "ωB97M-V": -1.0}, "agreement": "The slab's 4 methods with dispersion agree on the sign, and span 0.33 eV, or 37% of r²SCAN+rVV10's value. RPBE, without dispersion, has the opposite sign to r²SCAN+rVV10."}, {"quantity": "reaction energy", "definition": "The energy of the path's end less that of the reactants apart. It's negative where the step releases energy. The product is the minimum in which this path ends, and may not be the lowest.", "eV": {"r²SCAN+rVV10": -1.57, "HSE06-D3(BJ)": -1.81, "rev-vdW-DF2": -1.2, "RPBE": 0.08, "ωB97M-V": -1.55}, "agreement": "The slab's 4 methods with dispersion agree on the sign, and span 0.61 eV, or 39% of r²SCAN+rVV10's value. RPBE, without dispersion, has the opposite sign to r²SCAN+rVV10."}], "rate_constants": {"about": "log₁₀ of rates in s⁻¹ over one saddle at one site, by harmonic transition-state theory. Each takes its method's energies, and r²SCAN+rVV10's quantum vibrations of the atoms that the zero-point terms cover, with those under 50 cm⁻¹ raised to that. The spread is that of the methods with dispersion. It isn't the whole error, since tunnelling, other paths, anharmonic motion and the other atoms' entropy are left out. None is given where a barrier is too low for the theory, or from a molecule that the method binds by under 3kT. They haven't been checked against measurements, and aren't rates of growth or etching.", "tables": [{"of": "From the adsorbed complex over the saddle. The molecule can desorb instead, so this doesn't rank gases by how readily they react.", "rates": [{"celsius": 400, "log10_per_second": {"r²SCAN+rVV10": 11.3, "HSE06-D3(BJ)": 11.1, "rev-vdW-DF2": 10.7, "RPBE": null, "ωB97M-V": 10.6}, "spread_in_decades": 0.7}, {"celsius": 550, "log10_per_second": {"r²SCAN+rVV10": 11.4, "HSE06-D3(BJ)": 11.3, "rev-vdW-DF2": 10.9, "RPBE": null, "ωB97M-V": 10.8}, "spread_in_decades": 0.6}, {"celsius": 700, "log10_per_second": {"r²SCAN+rVV10": 11.5, "HSE06-D3(BJ)": 11.4, "rev-vdW-DF2": 11.1, "RPBE": null, "ωB97M-V": 11.0}, "spread_in_decades": 0.5}]}, {"of": "Backwards from the path's end over the saddle.", "rates": [{"celsius": 400, "log10_per_second": {"r²SCAN+rVV10": 6.9, "HSE06-D3(BJ)": 6.4, "rev-vdW-DF2": 8.0, "RPBE": 7.7, "ωB97M-V": 7.1}, "spread_in_decades": 1.6}, {"celsius": 550, "log10_per_second": {"r²SCAN+rVV10": 7.9, "HSE06-D3(BJ)": 7.5, "rev-vdW-DF2": 8.9, "RPBE": 8.6, "ωB97M-V": 8.1}, "spread_in_decades": 1.4}, {"celsius": 700, "log10_per_second": {"r²SCAN+rVV10": 8.6, "HSE06-D3(BJ)": 8.3, "rev-vdW-DF2": 9.4, "RPBE": 9.2, "ωB97M-V": 8.7}, "spread_in_decades": 1.1}]}]}, "states": {"about": "All of these are r²SCAN+rVV10's, unless a key names another method. An atom's number is its place in the cell, and a bonded neighbour is any atom within about 1.3 times the sum of the covalent radii, which at a saddle can be a mere contact. Energies count from the surface before the step, with any arriving gas far away. An imaginary wavenumber is from DFT's curvature along a direction that the optimiser's model gave, so its size is a lower limit. A slab's gap and edges are those of the whole thin slab at its k-points, surface states and underside included, so they aren't the material's own. Those points omit Γ, so they can overstate even the slab's gap, and serve only to compare states. Where a molecule has no bound empty level, its LUMO is a state of its box. The dipole is the whole cell's, and is positive where its positive end is on top.", "in_order": [{"state": "the surface before the step", "is": "a minimum", "bonded_neighbours_Å": {"Ga4": "As13 2.40, As17 2.40, As14 2.49", "As13": "Ga4 2.40, Ga3 2.40, Ga25 2.50"}, "bader_charges_e": {"Ga4": 0.63, "As13": -0.56}, "gap_eV": {"r²SCAN+rVV10": 1.33, "HSE06-D3(BJ)": 1.68}, "band_edges_from_the_vacuum_eV": {"r²SCAN+rVV10": {"highest_filled": -4.57, "lowest_empty": -3.23}, "HSE06-D3(BJ)": {"highest_filled": -4.68, "lowest_empty": -2.99}}, "dipole_e_Å": 0.04}, {"state": "the arriving gas", "is": "a molecule of GaC₆H₁₅", "lengths_Å": {"Ga103–C104": 1.97}, "bonded_neighbours_Å": {"Ga103": "C111 1.97, C104 1.97, C118 1.97", "C104": "H109 1.09, H110 1.10, C105 1.53, Ga103 1.97"}, "bader_charges_e": {"Ga103": 1.27, "C104": -0.36}, "homo_lumo_gap_eV": {"r²SCAN+rVV10": 4.66, "HSE06-D3(BJ)": 5.38}}, {"state": "the adsorbed complex", "is": "a minimum off the path, the lowest that was found with the gas whole, which may lie at another site", "energy_eV": -0.89, "lengths_Å": {"Ga103–C104": 1.99, "Ga103–As13": 3.03, "H107–Ga4": 2.45}, "bonded_neighbours_Å": {"Ga4": "As17 2.40, As13 2.41, As14 2.49", "As13": "Ga3 2.41, Ga4 2.41, Ga25 2.52, Ga103 3.03", "Ga103": "C118 1.98, C111 1.98, C104 1.99, As13 3.03", "C104": "H110 1.10, H109 1.10, C105 1.53, Ga103 1.99", "H107": "C105 1.10"}, "bader_charges_e": {"Ga4": 0.67, "As13": -0.62, "Ga103": 1.24, "C104": -0.35, "H107": -0.07, "sum over the atoms from the gas": -0.12}, "gap_eV": {"r²SCAN+rVV10": 1.35, "HSE06-D3(BJ)": 1.71}, "dipole_e_Å": 0.01}, {"state": "the path's start", "is": "a minimum", "energy_eV": -0.84, "lengths_Å": {"Ga103–As13": 3.11, "C104–Ga4": 3.42, "Ga103–C104": 1.99}}, {"state": "the saddle", "is": "a saddle", "energy_eV": -0.81, "lengths_Å": {"Ga103–As13": 2.74, "C104–Ga4": 2.59, "Ga103–C104": 2.1}, "angles_deg": {"C104–Ga103–As13": 112, "Ga103–C104–Ga4": 73}, "imaginary_wavenumber_per_cm": 22, "bonded_neighbours_Å": {"Ga4": "As17 2.42, As13 2.46, As14 2.52", "As13": "Ga3 2.41, Ga4 2.46, Ga25 2.51, Ga103 2.74", "Ga103": "C118 1.97, C111 1.99, C104 2.10, As13 2.74", "C104": "H110 1.09, H109 1.11, C105 1.52, Ga103 2.10"}, "bader_charges_e": {"Ga4": 0.69, "As13": -0.67, "Ga103": 1.2, "C104": -0.42, "sum over the atoms from the gas": -0.07}, "gap_eV": {"r²SCAN+rVV10": 1.37, "HSE06-D3(BJ)": 1.72}, "dipole_e_Å": 0.2}, {"state": "the path's end", "is": "a minimum", "energy_eV": -1.57, "lengths_Å": {"Ga103–As13": 2.51, "C104–Ga4": 1.99, "Ga103–C104": 4.17}, "bonded_neighbours_Å": {"Ga4": "C104 1.99, As17 2.45, As13 2.47, As14 2.54", "As13": "Ga3 2.39, Ga4 2.47, Ga25 2.48, Ga103 2.51", "Ga103": "C118 1.99, C111 2.01, As13 2.51, As21 2.58", "C104": "H109 1.10, H110 1.10, C105 1.53, Ga4 1.99"}, "bader_charges_e": {"Ga4": 0.9, "As13": -0.77, "Ga103": 1.11, "C104": -0.33, "sum over the atoms from the gas": -0.12}, "gap_eV": {"r²SCAN+rVV10": 1.36, "HSE06-D3(BJ)": 1.73}, "dipole_e_Å": 0.07, "other_bonds_since_the_reactants": "As21–Ga103 formed"}]}, "structures": {"about": "Positions in Å of the reacting groups and the atoms that hold them, with the vacuum along +z. The slab is periodic in its plane, so two bonded atoms may be printed a cell apart. The minima and saddles are r²SCAN+rVV10's.", "the path's start": "Ga3 12.61 2.15 17.48; Ga4 9.40 4.02 17.45; As13 10.23 1.77 17.44; As14 6.91 4.00 17.29; As17 10.23 6.27 17.38; As21 10.23 -1.75 17.38; Ga25 10.36 1.97 14.92; Ga103 10.55 2.10 20.51; C104 10.71 4.08 20.62; C105 9.40 4.84 20.76; H106 9.53 5.93 20.77; H107 8.70 4.63 19.94; H108 8.87 4.56 21.67; H109 11.35 4.28 21.49; H110 11.29 4.45 19.76; C111 12.27 1.13 20.71; C112 12.23 -0.39 20.69; H113 13.23 -0.84 20.74; H114 11.66 -0.79 21.53; H115 11.75 -0.77 19.78; H116 13.00 1.51 19.98; H117 12.67 1.49 21.67; C118 8.75 1.33 20.83; C119 8.64 -0.19 20.87; H120 7.60 -0.52 20.99; H121 9.02 -0.65 19.96; H122 9.21 -0.61 21.71; H123 8.40 1.77 21.77; H124 8.09 1.75 20.06", "the saddle": "Ga3 12.63 2.14 17.47; Ga4 9.43 4.04 17.75; As13 10.26 1.75 17.39; As14 6.95 3.98 17.31; As17 10.26 6.28 17.38; As21 10.24 -1.75 17.41; Ga25 10.32 1.99 14.89; Ga103 9.76 2.39 20.01; C104 9.58 4.46 20.30; C105 8.27 5.23 20.43; H106 8.31 5.93 21.27; H107 8.06 5.82 19.54; H108 7.43 4.56 20.60; H109 9.87 4.13 21.32; H110 10.41 5.10 20.00; C111 11.58 1.89 20.63; C112 11.88 0.39 20.65; H113 12.93 0.18 20.88; H114 11.26 -0.12 21.38; H115 11.66 -0.07 19.68; H116 12.33 2.44 20.03; H117 11.70 2.31 21.64; C118 8.09 1.52 20.58; C119 8.20 0.02 20.87; H120 7.23 -0.42 21.12; H121 8.60 -0.53 20.02; H122 8.87 -0.17 21.72; H123 7.77 2.06 21.48; H124 7.32 1.71 19.83", "the path's end": "Ga3 12.70 2.17 17.45; Ga4 9.34 4.08 18.18; As13 10.32 1.95 17.39; As14 6.95 4.00 17.29; As17 10.25 6.23 17.43; As21 10.35 -1.83 17.39; Ga25 10.34 1.95 14.91; Ga103 10.19 0.11 19.10; C104 9.16 4.01 20.16; C105 8.27 5.12 20.71; H106 8.24 5.11 21.80; H107 8.62 6.11 20.40; H108 7.24 5.02 20.36; H109 8.78 3.02 20.44; H110 10.18 4.08 20.56; C111 11.86 0.11 20.21; C112 12.31 -1.26 20.71; H113 13.08 -1.20 21.47; H114 11.48 -1.84 21.12; H115 12.73 -1.87 19.90; H116 12.71 0.64 19.76; H117 11.55 0.72 21.07; C118 8.62 -0.05 20.31; C119 8.16 -1.49 20.54; H120 7.36 -1.55 21.28; H121 7.78 -1.94 19.62; H122 8.97 -2.13 20.89; H123 8.99 0.37 21.26; H124 7.79 0.57 19.99"}, "run_times": ["relaxations with the learned potential PET-MAD and D3(BJ) (102 atoms): 23 s on 8 vCPUs (AMD EPYC).", "search for the step's paths with the learned potential PET-MAD and D3(BJ) (124 atoms): 2,674 s on 16 vCPUs (AMD EPYC).", "r²SCAN+rVV10 relaxation in our DFT code, with the learned potential PET-MAD choosing the steps, 4 runs (102 to 124 atoms): 132 to 312 s each on 16 vCPUs (AMD EPYC, Intel Xeon).", "r²SCAN+rVV10 single point in our DFT code, with a search for lower electronic states, 7 runs (102 to 124 atoms): 306 to 987 s each on 16 vCPUs (AMD EPYC, Intel Xeon).", "r²SCAN+rVV10 relaxation of a molecule in our DFT code, with the learned potential PET-MAD choosing the steps (22 atoms): 70 s on 8 vCPUs (AMD EPYC).", "r²SCAN+rVV10 single point of a molecule in our DFT code, with a search for lower electronic states (22 atoms): 33 s on 8 vCPUs (AMD EPYC).", "r²SCAN+rVV10 search for saddles and their ends in our DFT code, with the learned potential PET-MAD choosing the steps (124 atoms): 9,046 s on 16 vCPUs (AMD EPYC).", "rev-vdW-DF2 single point of a molecule in our DFT code, with a search for lower electronic states (22 atoms): 21 s on 8 vCPUs (AMD EPYC).", "RPBE single point of a molecule in our DFT code, with a search for lower electronic states (22 atoms): 14 s on 8 vCPUs (AMD EPYC).", "HSE06-D3(BJ) single point of a molecule in our DFT code, with a search for lower electronic states (22 atoms): 16 s on one H200.", "ωB97M-V single point of a molecule in our DFT code, with a search for lower electronic states (22 atoms): 17 s on one H200.", "rev-vdW-DF2 single point in our DFT code, with a search for lower electronic states (102 atoms): 386 s on 16 vCPUs (Intel Xeon).", "RPBE single point in our DFT code, with a search for lower electronic states (102 atoms): 469 s on 16 vCPUs (AMD EPYC 9755).", "HSE06-D3(BJ) single point in our DFT code, with a search for lower electronic states (102 atoms): 1,688 s on 32 vCPUs (AMD EPYC 9755).", "ωB97M-V single point in our DFT code, with a search for lower electronic states (102 atoms): 7,367 s on 32 vCPUs (AMD EPYC 9755).", "rev-vdW-DF2 single points on 3 structures in our DFT code, with a search for lower electronic states (124 atoms): 957 s on 16 vCPUs (AMD EPYC).", "RPBE single points on 3 structures in our DFT code, with a search for lower electronic states (124 atoms): 1,508 s on 16 vCPUs (Intel Xeon).", "HSE06-D3(BJ) single points on 3 structures in our DFT code, with a search for lower electronic states (124 atoms): 122 s on one H100.", "ωB97M-V single points on 3 structures in our DFT code, with a search for lower electronic states (124 atoms): 379 s on one H100.", "r²SCAN+rVV10 force constants by finite differences in our DFT code, 4 runs (102 to 124 atoms): 2,352 to 8,556 s each on 16 vCPUs (AMD EPYC, AMD EPYC 9755, Intel Xeon).", "r²SCAN+rVV10 force constants by finite differences in our DFT code (22 atoms): 732 s on 8 vCPUs (AMD EPYC)."]}